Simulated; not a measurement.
{"step": "SiH3CH3* → SiH2CH3* + H*", "face": "C54-TiSi₂(111)", "about": "Part of a network of reactions for the thermal atomic layer deposition of TiSi2 on itself. The slab was cut from the crystal at rev-vdW-DF2's lattice (a = 4.805, b = 8.267, c = 8.541 Å), and is 6.9 Å thick, with its lowest 42% of atoms held and Si outermost. In rev-vdW-DF2 it had the lowest surface energy of 26 endings of 9 low-index faces that aren't polar, each in its smallest cell, at chemical potentials midway between those of the film's equilibria with its two neighbouring solids. In rev-vdW-DF2's tests of this slab with Cl, CO and an adatom, a finer k-mesh than the energies' moved an energy of adsorption by up to 0.01 eV (1.1%), a wider cell (where the site was the same) by 0.006 eV (0.5%), and more held layers by 0.04 eV (3.5%), where the percentages are of those energies' mean size. The film is taken to be this form of the crystal, though it may grow in another, or be amorphous.", "method": "Plane-wave PAW DFT in our DFT code. rev-vdW-DF2 made the structures and vibrations, from starts that learned potentials proposed, and r²SCAN+rVV10, optB88-vdW and RPBE are single points on those structures. optB88-vdW is close kin to rev-vdW-DF2, so their agreement shows little, and RPBE has no dispersion, so it binds large fragments too weakly. A star marks what is adsorbed. Each fragment is alone in its cell on a clean face, where a film that grows is crowded and rough. Energies are electronic, with no zero-point energy unless they say so. The slab is Ti24Si48, with its lowest 30 atoms held, in a cell of 1.36 nm² by 25 Å, with a dipole correction. Its k-mesh is 2×2 shifted for structures and 3×3 for energies, which are extrapolated from a Gaussian smearing of 0.2 eV. Each energy had a search for lower electronic states. rev-vdW-DF2's also tested for a magnet, and the other methods have spin only where it found one. Wavenumbers are with the slab held still, so by the reduced mass the stretch of a bond to one of its atoms is too low, by up to about half where that atom is much the lighter. Reactants and products are each at their lowest found, and apart, from runs that aren't among those timed here. For a metal complex that any cycle doses, a whole silane, H2, O2, O3 and N2O, that is only among the forms in which it lands from the gas. Free molecules and solids were relaxed in rev-vdW-DF2 too, in cells and meshes of their own, and each method has one cutoff for them and the slab. Atoms count as bonded within 1.22 times the sum of their covalent radii plus 0.1 Å, and hollows of different stacking aren't told apart.", "search": "The learned potential PET-MAD began 18 scans and 40 guesses with the bonds half made, and refined the lowest, which it also tried at 24 other places. Another learned potential climbed from 32 copies of the lowest tops. DFT tried 4 of the lowest paths, and a lower one may exist. Moves between sites and conformers are taken to be faster than the step. One calculator jumped between all these structures, which is the likely cause of any warning on its trajectory's energy.", "known_errors": ["Against 15 barriers of small molecules on Ru, Rh, Ir and NiAl, derived from measurements (three are those of functionals that match molecular beams, one of them RPBE), the mean absolute error was 0.41 eV (46% of the mean size) in rev-vdW-DF2, 0.50 (55%) in r²SCAN+rVV10, 0.35 (39%) in optB88-vdW and 0.16 (18%) in RPBE. On average rev-vdW-DF2 put the 7 from the gas 0.56 eV (77%) too low, the 5 splittings on the surface 0.29 eV (31%) too low and the 3 recombinations 0.28 eV (22%) too high. In rev-vdW-DF2, 29 differences between them of over 0.2 eV (0.87 on average) were 58% off, and 86% had the right sign. So rev-vdW-DF2 missed our pass mark (0.2 eV and 25%, with differences under 50% off and 85% right in sign). RPBE met it. Trends between faces are barely tested. No measured case had a halogen, a precursor or a large ligand, or was on Mo or a silicide.", "A random 162 steps were searched again on PET-MAD alone, about three times as hard and from another seed. In rev-vdW-DF2 its top was over 0.1 eV lower (about 14% of a typical barrier) in 24, and that much higher in 11. Only 10 of the lower ones were converged saddles that lead to the products, and those were at most 0.5 eV lower.", "As a test of the program alone, VASP made r²SCAN+rVV10 single points on the same structures for 1099 steps of smaller fragments without spin. Its barriers differed from our DFT code's by a mean 0.004 eV (0.6% of their mean size), and by at most 0.03."], "outcome": "On the lowest proposed path DFT couldn't converge this step's saddle, so the barrier is only an estimate, which may be too high or too low. The top is no stationary point: DFT relaxed it with its reacting coordinates held where PET-MAD's path was highest, and with springs on any other bond within the adsorbate that was about to part. ", "reaction_energy_eV": {"rev-vdW-DF2": -0.37, "r²SCAN+rVV10": -0.41, "optB88-vdW": -0.31, "RPBE": -0.3, "range": "0.11 eV, 32% of their mean size (0.10 eV without RPBE)", "signs": "agree"}, "in_rev-vdW-DF2": {"apart": {"SiH3CH3*": "Si to 1 Ti; H to 1 Ti", "SiH2CH3*": "Si to 1 Si and 1 Ti; H to 1 Ti", "H*": "H to 1 Si and 1 Ti"}, "at_the_top": {"bonds_to_the_slab_Å": {"Si5–Ti(s)": [2.8], "Si5–Si(s)": [2.87], "H6–Ti(s)": [1.84], "H6–Si(s)": [1.87]}, "own_bonds_Å": {"C1–H2": 1.1, "C1–H3": 1.1, "C1–H4": 1.1, "C1–Si5": 1.9, "Si5–H6": 1.77, "Si5–H7": 1.51, "Si5–H8": 1.5}, "bader_charge_e": -0.34, "bader_charges_e": {"C1": -0.69, "H2": 0.01, "H3": 0.02, "H4": 0.01, "Si5": 2.14, "H6": -0.53, "H7": -0.65, "H8": -0.66}, "work_function_eV": {"clean": 4.68, "with_it": 4.61}, "d_band_centre_of_the_bonded_atoms_when_clean_eV": 1.13, "largest_move_of_a_slab_atom_Å": 0.1, "wavenumbers_cm-1": "57 67 115 142 172 173 407 516 606 678 690 769 849 879 895 1224 1393 1399 1457 2051 2085 2934 3009 3021", "structure_Å": "C1 0.00 0.00 2.55; H2 0.02 1.07 2.32; H3 0.02 -0.12 3.65; H4 -0.95 -0.41 2.17; Si5 1.52 -0.89 1.85; H6 2.60 -1.36 0.53; H7 2.70 -0.18 2.45; H8 1.54 -2.29 2.42; Ti(s) 1.68 -0.73 -0.94; Si(s) 0.01 -2.42 -0.05; Si(s) 3.63 -2.26 -0.73"}}, "notes": ["SiH3CH3* is taken as it lands from the gas, with no full bond from its Si to the slab. A form with one may be much lower, and may be the one in which it lands on another face.", "In RPBE the reactant lies above the free molecule at this structure, so that method's rates here mean little."], "run_times": ["a search for a fragment's poses with the learned potential PET-MAD (80 atoms): 201 s on 16 vCPUs (AMD EPYC).", "a search for a step's saddles with the learned potential PET-MAD (80 atoms): 864 s on 16 vCPUs (AMD EPYC).", "rev-vdW-DF2 search for a saddle and its ends in our DFT code, with the learned potential PET-MAD choosing the steps, 2 runs (80 atoms): 474 to 3,186 s each on 16 vCPUs (AMD EPYC).", "rev-vdW-DF2 relaxation of a slab in our DFT code (72 atoms): 25 s on 16 vCPUs (AMD EPYC).", "rev-vdW-DF2 single point on a slab in our DFT code, with a search for lower electronic states, 3 runs (72 to 80 atoms): 14 to 272 s each on 16 vCPUs (AMD EPYC).", "r²SCAN+rVV10 single point on a slab in our DFT code, with a search for lower electronic states, 2 runs (72 to 80 atoms): 85 to 132 s each on 16 vCPUs (AMD EPYC).", "optB88-vdW single point on a slab in our DFT code, with a search for lower electronic states, 2 runs (72 to 80 atoms): 27 to 45 s each on 16 vCPUs (AMD EPYC).", "RPBE single point on a slab in our DFT code, with a search for lower electronic states, 2 runs (72 to 80 atoms): 19 to 39 s each on 16 vCPUs (AMD EPYC).", "searches for saddles and their ends with a learned potential, and not DFT (80 atoms): 11 s on one shared H100.", "rev-vdW-DF2 force constants of an adsorbate by finite differences in our DFT code, 2 runs (80 atoms): 376 to 487 s each on 16 vCPUs (AMD EPYC)."]}